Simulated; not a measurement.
{"formula": "Ca5ScAg6", "space_group": "Cmmm", "property": "orbital make-up of the electronic states", "method": {"name": "r²SCAN, with Löwdin's projections of the states", "program": "our DFT code", "known_error": "In our tests on 61 crystals, our DFT code and VASP agreed within 0.05 eV on a centre and 1 point on a share nine times in ten, but another choice of orbitals often changes a share by 10 to 60% of itself, and typically moves a centre by 0.1 eV, or by 0.3 for an early metal's d and 0.7 for a metal's p."}, "notes": ["Our DFT code projects the states on free atoms' orbitals, made orthogonal by Löwdin's method, and our own script averages over energy, so counts and shares are approximate.", "A shell's centre is the mean energy of the middle 80% of its filled states, over all its element's atoms, and its marks are the means around their 10% and 90% points. Its count includes its share of the bonds, so a formally empty shell has one too.", "Energies are from the Fermi level, and states are counted down to −12 eV, or −17 for Sc 3d. A shell may have gaps between its marks, so its centre is a mean and needn't be a level. Weight in a distant band can pull a mark far out, and the centre too.", "Densities of states are of both spins, and are converged to about 5%, except beside narrow peaks and in dips. Those at the Fermi level are averaged over about 0.1 eV, so beside a steep edge they take in its tail.", "The empty d shell of Ca is projected on for the shares, and not for the counts.", "The d shells of Ca and Sc are wide enough to take in part of the neighbours' states, so their weight in the filled states and at the Fermi level can be too high."], "caution": "Some of these results are doubtful; see the notes after them.", "values": {"filled_shells": {"Sc 3d": {"electrons_per_atom": 1.9, "centre_eV": -1.39, "lower_mark_eV": -5.1, "upper_mark_eV": -0.1}, "Ag 4d": {"electrons_per_atom": 9.9, "centre_eV": -5.08, "lower_mark_eV": -5.4, "upper_mark_eV": -4.6}}, "states_at_the_fermi_level_per_eV_per_atom": 0.76, "mean_states_per_eV_per_atom_in_ranges_from_the_fermi_level": {"−1.5 to 0 eV": 0.39, "−0.3 to 0 eV": 0.76, "0 to 0.3 eV": 0.69, "0 to 1.5 eV": 0.69}, "shares_at_the_fermi_level_percent": {"Ca 3d": 37, "Sc 3d": 20, "Ag 4d": 3, "the rest": 40}, "states_at_the_fermi_level_per_eV_per_atom_of_its_element": {"Ca 3d": 0.68, "Sc 3d": 1.78, "Ag 4d": 0.039}}, "structure": {"cell": {"a": 5.124, "b": 15.569, "c": 7.228}, "sites": [["Ca", "2a", 0, 0, 0], ["Ca", "4i", 0, 0.3327, 0], ["Ca", "4j", 0, 0.3316, 0.5], ["Sc", "2d", 0, 0, 0.5], ["Ag", "4l", 0, 0.5, 0.2802], ["Ag", "8n", 0, 0.155, 0.2632]], "relaxed_in": "r²SCAN", "starting_structure": "a calculated one from the Alexandria database"}, "ground_state": {"method": "r²SCAN", "program": "our DFT code", "energy_above_hull_meV_per_atom": 40, "magnetic_order": "none"}, "notes_on_the_results": {"notes": ["Within 1.5 eV of the Fermi level the density of states, per eV and atom and averaged over about 0.1 eV, is highest (1.02) at the upper end of that range. Within 1.5 eV of the Fermi level it is lowest (0.22) at −1.20 eV.", "The rest of the states lies in shells that aren't named, such as most elements' outer s, or in no orbital, as between the atoms. At the Fermi level it is so large that the named shells are a poor description. Most metals' empty p shells aren't projected on, so their neighbours' counts and shares take in part of that weight."]}, "run_times": {"this_property": ["Our DFT code, r²SCAN single point with density of states, 2 runs (12 atoms, 245 k-points, 1,764-point k-mesh for the density of states): 48 to 53 s each on 16 vCPUs (AMD EPYC).", "Of these, the runs added for the analysis of the shells (methods run: r²SCAN) used 13 vCPU-minutes.", "Of these, the runs added for the analysis of the Fermi level (methods run: r²SCAN) used 14 vCPU-minutes.", "A calculation may also rest on runs that weren't added for it."]}}